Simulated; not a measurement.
{"material": "amorphous SiO₂/largely crystalline HfO₂ with an oxide layer of 75% Ge and 25% Ca", "family": "dipole layers between amorphous silica and largely crystalline hafnia", "design": {"dopant": "Ge", "codopant": "Ca", "share": 25}, "added_cations_1e14_per_cm2": {"Ca": 1.81, "Ge": 5.44}, "method": "Learned potentials made this structure. NEP89 quenched the two films, and PET-MAD relaxed them, and then, with every mass set to 25 u, melted the middle of the stack at 5000 K, held it at 3200 K for 4.5 ps, cooled it to 1400 K in 9 ps and then to 100 K, and relaxed it. r²SCAN at 500 eV (PAW, Γ point, dipole correction) then relaxed it for up to 12 steps, towards 0.12 eV/Å. Atoms tagged 0 stayed where the potentials put them, and those tagged 2 moved as one body. The undoped stacks' and crystalline oxides' values were calculated beforehand in the DFT code, with the same PAW files. A threshold shift is the vacuum step of a blank, which is the same stack with a layer of HfO₂, less this stack's.", "check_against_measurements": "This method missed its check: for six elements, differences between mean shifts were 0.32 V off, where 0.25 was allowed and predicting no change gives 0.44. That supports a large change's direction, and not its size. The other quantities are unchecked. No measured shift was compared for Ca. No measured shift was compared for Ge.", "limits": "There is no silicon channel, gate metal or fixed charge, and the layer was put at the interface by hand. The potentials have no explicit long-range electrostatics. PET-MAD's energies favour large dipoles more than r²SCAN's do, so it probably exaggerates differences between layers. The slab's free faces can set its gap. The melt's height is fixed by an assumed volume for each oxide, which the added thickness mostly repeats.", "note": "This is one small glass. Its step scatters from glass to glass by 0.6 to 1.2 V, depending on the layer, so only the mean of many is a prediction. A state's shares are as the DFT code divides it among the atoms, and another division would give other shares.", "zero_of_the_shifts": "The blank only adds HfO₂ to HfO₂, which should shift nothing, yet its vacuum step lies 0.26 ± 0.05 V from that of the stack with no layer, for an unknown cause. So the zero of these shifts is unsure by about that much, and those from the blank were mostly more negative than the measured ones. This layer's mean shift is negative from the blank and positive from the stack with no layer, so the calculation doesn't show which way it moves a threshold.", "threshold_shift_of_all_cells_V": {"mean": -0.26, "standard_error": 0.087, "cells": 128, "mean_from_the_stack_with_no_layer": 0.005}, "r2SCAN": {"vacuum_step_hafnia_less_silica_eV": -1.988, "slab_gap_eV": 3.897, "highest_filled_state_shares": {"Si": 0.01, "O": 0.95, "Hf": 0.0, "Ge": 0.03, "Ca": 0.02}, "lowest_empty_state_shares": {"Si": 0.01, "O": 0.6, "Hf": 0.1, "Ge": 0.27, "Ca": 0.03}, "threshold_shift_V": -0.104, "largest_force_left_eV_per_angstrom": 0.098, "dopants": {"Ca": {"effective_coordination_number": 4.31, "oxygen_bond_angstrom": 2.36, "share_of_its_oxygens_on_Si": 0.0, "share_of_its_oxygens_on_Hf": 0.75}, "Ge": {"effective_coordination_number": 3.92, "oxygen_bond_angstrom": 1.766, "share_of_its_oxygens_on_Si": 0.0, "share_of_its_oxygens_on_Hf": 0.61}}, "Si_O_Si_bridges": 48, "oxygens_on_one_Si": 0, "O_O_bonds": 0}, "structure_from_the_learned_potentials": {"cell_angstrom": [10.5, 10.5, 29.0], "elements": "Si O Si Si Si O O O O Si O O Si O O O O O Si O O Si O O Si Si O Si O Si O O O O Si O O Si O Si O O O Si Si O Si Si Si O Si O O O Si O O O O O O O O Si O O O O O Si O O O Hf Hf Hf Hf Hf Hf O Hf O Hf O O O O O Hf Hf O O O O Hf O O O Hf O O O O O Hf O O O O Hf Hf Hf Hf O O O O O O O O Hf O Hf O O O Hf O O O O Hf O O O O Hf O Hf O O Hf O O Ge O Ca O Ge O Ge Ge Ca O O O O O O O Ge O Ge O O", "tags": "1111011000111011111000110010011000100100011110010011110001100100001101111212212111112121222112222111121212112122121122111121122111221122222212221111111111111111111111", "positions_angstrom": [[9.273, 8.687, 11.709], [8.833, 10.222, 11.831], [6.519, 7.78, 11.871], [2.282, 7.262, 9.446], [8.864, 7.868, 6.348], [10.169, 2.076, 11.819], [1.66, 5.985, 10.245], [5.533, 2.681, 6.686], [7.373, 4.471, 6.046], [2.384, 2.802, 8.901], [2.848, 9.6, 12.622], [9.294, 3.997, 10.34], [5.07, 5.011, 11.709], [10.433, 10.126, 8.576], [4.499, 10.132, 10.676], [8.75, 1.268, 9.754], [9.304, 8.137, 10.171], [3.212, 1.665, 9.673], [8.002, 7.496, 9.415], [9.747, 3.645, 5.397], [7.304, 3.575, 8.49], [9.928, 2.061, 5.777], [5.721, 3.672, 12.323], [0.262, 8.668, 12.343], [4.35, 5.27, 8.806], [6.373, 3.944, 7.196], [2.263, 8.454, 10.513], [0.784, 9.171, 7.564], [3.167, 4.187, 8.686], [2.004, 5.571, 11.793], [0.866, 4.438, 12.082], [6.188, 0.344, 5.667], [8.029, 0.079, 7.512], [1.421, 7.861, 8.25], [0.138, 3.419, 11.032], [2.064, 2.247, 7.438], [4.922, 0.519, 8.019], [5.982, 2.154, 11.789], [10.311, 8.581, 6.427], [8.949, 4.845, 6.178], [3.718, 6.763, 8.885], [2.074, 6.938, 12.674], [8.082, 7.783, 12.396], [8.516, 4.528, 9.042], [4.609, 0.844, 9.614], [1.906, 10.106, 6.881], [2.13, 1.106, 6.304], [8.836, 1.25, 11.371], [5.07, 1.144, 6.519], [5.334, 5.141, 7.537], [4.442, 10.078, 12.401], [5.604, 8.899, 12.616], [7.558, 1.933, 12.055], [7.893, 5.908, 9.573], [7.746, 10.481, 5.906], [3.649, 1.097, 5.721], [9.071, 6.394, 5.673], [5.238, 4.994, 10.112], [5.714, 1.902, 10.205], [9.815, 1.931, 7.406], [0.899, 1.515, 5.306], [5.051, 1.119, 12.626], [9.45, 4.824, 7.735], [9.256, 0.728, 8.345], [8.181, 7.773, 7.833], [7.981, 8.925, 5.467], [5.845, 6.334, 12.266], [1.294, 4.344, 15.602], [8.751, 1.072, 5.189], [1.861, 8.455, 12.079], [6.685, 8.028, 10.245], [1.088, 3.059, 9.794], [3.591, 8.642, 18.261], [7.082, 9.118, 23.381], [5.364, 7.658, 18.627], [8.832, 6.534, 22.283], [5.33, 1.282, 22.28], [3.534, 4.89, 19.709], [5.33, 6.532, 22.284], [3.294, 3.373, 17.452], [6.941, 4.761, 19.645], [1.995, 1.057, 16.088], [7.174, 10.339, 19.683], [3.427, 2.667, 14.593], [1.829, 10.413, 23.751], [7.018, 8.864, 18.124], [0.085, 5.126, 21.803], [1.814, 6.226, 20.052], [0.081, 9.121, 23.382], [1.83, 6.532, 22.287], [0.078, 10.375, 21.798], [1.742, 1.02, 20.182], [1.914, 3.677, 19.789], [3.579, 10.37, 21.796], [0.081, 3.869, 23.384], [7.082, 2.396, 21.992], [1.828, 2.719, 23.808], [4.085, 5.209, 15.41], [8.647, 7.556, 18.596], [5.238, 6.255, 20.187], [8.728, 8.97, 20.038], [8.832, 7.97, 23.809], [10.483, 8.411, 18.331], [5.33, 10.411, 23.753], [8.671, 2.699, 17.54], [0.082, 7.651, 21.992], [0.522, 0.464, 18.031], [5.164, 3.698, 19.617], [8.829, 10.412, 23.757], [3.572, 10.068, 19.76], [8.832, 1.283, 22.282], [3.581, 9.119, 23.381], [0.007, 10.022, 19.772], [1.831, 7.972, 23.811], [5.471, 1.087, 20.07], [0.102, 3.125, 18.148], [7.083, 10.369, 21.796], [3.58, 7.645, 21.995], [5.375, 9.064, 20.042], [8.921, 0.946, 20.144], [7.21, 1.191, 18.087], [5.375, 2.113, 18.182], [0.08, 2.403, 21.989], [1.845, 2.073, 18.439], [0.284, 9.267, 15.601], [7.082, 7.645, 21.993], [8.828, 5.161, 23.754], [1.789, 7.543, 18.449], [8.945, 6.165, 20.073], [1.816, 8.981, 19.967], [5.331, 2.719, 23.806], [3.577, 5.118, 21.801], [0.033, 4.666, 19.605], [8.649, 3.721, 19.461], [7.078, 5.119, 21.798], [3.58, 2.396, 21.993], [5.329, 5.16, 23.756], [3.58, 3.867, 23.384], [8.832, 2.72, 23.81], [1.828, 1.284, 22.278], [3.59, 1.012, 18.401], [5.331, 7.97, 23.807], [7.081, 3.867, 23.382], [1.831, 5.162, 23.763], [3.743, 6.11, 18.09], [0.323, 0.365, 16.252], [10.322, 6.589, 14.85], [6.238, 9.632, 15.658], [5.306, 7.469, 16.376], [9.45, 8.093, 15.336], [2.167, 7.318, 16.379], [3.744, 6.68, 16.309], [10.458, 5.37, 16.141], [6.992, 5.56, 16.133], [8.116, 8.98, 14.792], [8.683, 7.125, 16.638], [4.293, 10.168, 14.438], [9.447, 1.415, 16.137], [8.995, 4.361, 16.266], [5.095, 1.255, 16.338], [6.755, 3.669, 17.602], [2.96, 3.871, 15.763], [3.476, 4.939, 12.01], [3.685, 1.049, 15.28], [0.336, 5.812, 17.889], [6.946, 6.245, 18.329]]}, "structure_after_r2SCAN": {"cell_angstrom": [10.5, 10.5, 29.0], "elements": "Si O Si Si Si O O O O Si O O Si O O O O O Si O O Si O O Si Si O Si O Si O O O O Si O O Si O Si O O O Si Si O Si Si Si O Si O O O Si O O O O O O O O Si O O O O O Si O O O Hf Hf Hf Hf Hf Hf O Hf O Hf O O O O O Hf Hf O O O O Hf O O O Hf O O O O O Hf O O O O Hf Hf Hf Hf O O O O O O O O Hf O Hf O O O Hf O O O O Hf O O O O Hf O Hf O O Hf O O Ge O Ca O Ge O Ge Ge Ca O O O O O O O Ge O Ge O O", "tags": "1111011000111011111000110010011000100100011110010011110001100100001101111212212111112121222112222111121212112122121122111121122111221122222212221111111111111111111111", "positions_angstrom": [[9.326, 8.642, 11.745], [8.902, 10.183, 11.842], [6.557, 7.758, 11.821], [2.288, 7.271, 9.445], [8.864, 7.868, 6.348], [10.168, 2.067, 11.829], [1.668, 5.992, 10.244], [5.533, 2.681, 6.686], [7.373, 4.471, 6.046], [2.384, 2.802, 8.901], [2.959, 9.532, 12.685], [9.295, 3.977, 10.337], [5.09, 4.998, 11.677], [10.433, 10.126, 8.576], [4.523, 10.126, 10.668], [8.75, 1.247, 9.765], [9.347, 8.1, 10.198], [3.231, 1.679, 9.683], [8.048, 7.487, 9.411], [9.747, 3.645, 5.397], [7.304, 3.575, 8.49], [9.928, 2.061, 5.777], [5.793, 3.672, 12.256], [0.329, 8.602, 12.372], [4.35, 5.27, 8.806], [6.373, 3.944, 7.196], [2.299, 8.46, 10.523], [0.784, 9.171, 7.564], [3.167, 4.187, 8.686], [2.037, 5.538, 11.773], [0.88, 4.427, 12.068], [6.188, 0.344, 5.667], [8.029, 0.079, 7.512], [1.421, 7.861, 8.25], [0.138, 3.403, 11.029], [2.064, 2.247, 7.438], [4.922, 0.519, 8.019], [6.011, 2.142, 11.759], [10.311, 8.581, 6.427], [8.949, 4.845, 6.178], [3.718, 6.763, 8.885], [2.179, 6.901, 12.645], [8.104, 7.732, 12.387], [8.519, 4.52, 9.04], [4.62, 0.846, 9.606], [1.906, 10.106, 6.881], [2.13, 1.106, 6.304], [8.859, 1.21, 11.379], [5.07, 1.144, 6.519], [5.334, 5.141, 7.537], [4.519, 10.067, 12.388], [5.727, 8.929, 12.582], [7.563, 1.845, 12.09], [7.918, 5.903, 9.589], [7.746, 10.481, 5.906], [3.649, 1.097, 5.721], [9.071, 6.394, 5.673], [5.262, 4.994, 10.088], [5.751, 1.885, 10.18], [9.815, 1.931, 7.406], [0.899, 1.515, 5.306], [5.034, 1.143, 12.585], [9.45, 4.824, 7.735], [9.256, 0.728, 8.345], [8.181, 7.773, 7.833], [7.981, 8.925, 5.467], [5.813, 6.355, 12.222], [1.923, 4.416, 15.582], [8.751, 1.072, 5.189], [1.941, 8.424, 12.099], [6.722, 8.037, 10.213], [1.083, 3.036, 9.792], [4.27, 8.694, 18.239], [7.755, 9.11, 23.359], [6.041, 7.704, 18.613], [9.505, 6.526, 22.26], [6.002, 1.274, 22.258], [4.194, 4.906, 19.666], [6.003, 6.524, 22.261], [3.933, 3.455, 17.457], [7.575, 4.782, 19.619], [2.581, 1.183, 16.144], [7.84, 10.361, 19.659], [4.05, 2.732, 14.628], [2.502, 10.405, 23.728], [7.689, 8.895, 18.146], [0.758, 5.118, 21.781], [2.492, 6.252, 20.026], [0.754, 9.113, 23.36], [2.503, 6.524, 22.264], [0.75, 10.367, 21.776], [2.401, 1.035, 20.154], [2.576, 3.704, 19.778], [4.252, 10.362, 21.774], [0.754, 3.861, 23.362], [7.755, 2.387, 21.97], [2.501, 2.711, 23.785], [4.706, 5.279, 15.392], [9.321, 7.593, 18.592], [5.908, 6.262, 20.159], [9.396, 8.992, 20.039], [9.505, 7.962, 23.787], [11.149, 8.463, 18.319], [6.003, 10.403, 23.73], [9.32, 2.768, 17.531], [0.755, 7.643, 21.97], [1.109, 0.532, 18.02], [5.815, 3.704, 19.582], [9.502, 10.404, 23.734], [4.25, 10.109, 19.73], [9.505, 1.275, 22.259], [4.254, 9.11, 23.358], [0.67, 10.047, 19.752], [2.503, 7.964, 23.788], [6.119, 1.086, 20.038], [0.755, 3.187, 18.137], [7.756, 10.36, 21.774], [4.253, 7.637, 21.972], [6.036, 9.074, 20.049], [9.589, 0.973, 20.126], [7.875, 1.245, 18.083], [6.043, 2.125, 18.129], [0.753, 2.395, 21.967], [2.484, 2.11, 18.421], [0.87, 9.366, 15.58], [7.755, 7.637, 21.971], [9.501, 5.153, 23.731], [2.454, 7.594, 18.44], [9.633, 6.196, 20.067], [2.492, 9.012, 19.945], [6.004, 2.711, 23.784], [4.25, 5.11, 21.778], [0.699, 4.702, 19.588], [9.298, 3.77, 19.441], [7.751, 5.111, 21.776], [4.253, 2.388, 21.97], [6.002, 5.152, 23.734], [4.252, 3.859, 23.361], [9.505, 2.712, 23.787], [2.501, 1.276, 22.256], [4.244, 1.072, 18.383], [6.004, 7.962, 23.784], [7.754, 3.859, 23.359], [2.503, 5.154, 23.741], [4.42, 6.162, 18.062], [0.922, 0.457, 16.239], [10.939, 6.662, 14.857], [6.73, 9.597, 15.326], [5.962, 7.529, 16.334], [10.058, 8.174, 15.292], [2.811, 7.379, 16.375], [4.391, 6.752, 16.294], [11.106, 5.446, 16.137], [7.653, 5.614, 16.148], [8.737, 9.003, 14.633], [9.29, 7.258, 16.614], [4.594, 10.156, 14.439], [10.07, 1.52, 16.096], [9.643, 4.452, 16.305], [5.714, 1.231, 16.28], [7.392, 3.713, 17.572], [3.586, 3.952, 15.772], [3.499, 4.866, 11.976], [4.233, 1.102, 15.293], [0.974, 5.885, 17.881], [7.626, 6.279, 18.319]]}, "run_times": ["melt and quench of 2 cells with the learned potential PET-MAD, 64 runs (166 atoms): 2,285 to 4,811 s each on 4 vCPUs (AMD EPYC, Intel Xeon).", "r²SCAN relaxation, 128 runs (166 atoms): 95 to 694 s each on 16 vCPUs (AMD EPYC, Intel Xeon).", "HSE06 single point, 4 runs (166 atoms): 393 to 558 s each on 16 vCPUs (AMD EPYC)."]}